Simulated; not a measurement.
{"reaction": "[Co(H₂O)₆]²⁺ + C₃H₁₀N₂ ⇌ [Co(C₃H₁₀N₂)(H₂O)₄]²⁺ + 2 H₂O", "what": "Binding of C₃H₁₀N₂, to give Co(II) with 1 × 1,3-diaminopropane, at a net charge of +2", "ligand": {"name": "1,3-diaminopropane", "as_a_neutral_molecule": "C₃H₁₀N₂", "SMILES_without_its_movable_protons,_and_with_its_donors_numbered": "[NH2:1]CCC[NH2:2]"}, "about": "An equilibrium in water at 25 °C and infinite dilution, of the sort that decides what wet etches, cleans and polishes dissolve and keep in solution. A complex here has one central atom, and is given in its lowest form found, with whatever number of bound waters that has. Ions and ligands are crossed to fill series, so many of these species would really precipitate, polymerise or react further, or form too slowly to be seen, and none of that is considered.", "series": ["Binding of C₃H₁₀N₂, to give M(II) with 1 × 1,3-diaminopropane, at a net charge of +2", "Binding of L, with a charge of 0, to give Co(II) with 1 × L, at a net charge of +2", "Binding of C₃H₁₀N₂, to give Co(II) with n × 1,3-diaminopropane, at a net charge of +2"], "method": {"solvent": "There are two models of the water, both inside a continuum. The fuller one gives each solute 12 explicit outer waters, beyond any that are bound to its centre. The other has no outer waters. The continuum has no hydrogen bonds, and hydrates small or highly charged ions too weakly, so without outer waters a reaction that neutralises charge is often too favourable by many powers of ten.", "structures": "The learned potential OrbMol-v2, with a cheap continuum and corrections from DFT, searched the number of bound waters, the donors, the protons' places, the shape and the conformation. The lowest forms were then relaxed in B3LYP-D4 by PySCF, in C-PCM water with SMD's radii, with def2-SVP on H to F, def2-TZVP on heavier atoms (less the main groups' f functions), and diffuse functions on N, chalcogens and halogens. They were ranked by their free energy in ωB97M-V, the main method, less 8 kJ/mol for each bound water, which is our estimate of its gain from outer waters. The lowest was given outer waters, as were any close second and any likely form with one or two more bound waters, which may last only among outer ones. The lowest of those was then taken, by that method and the potential's vibrations, or by DFT's own where those were in doubt. It's used in every method. The model with no outer waters uses the form from which that cluster was begun, which needn't be its own lowest. Except under its clusters, a species is described below as it is with no outer waters.", "outer_waters": "The learned potential searched about 250 arrangements of the outer waters on that form, and B3LYP-D4 relaxed the whole of the likeliest cluster in which the solute keeps its protons and ligands. Its vibrations are from one-sided differences of DFT's forces, less the potential's estimate of their anharmonic error. A solute X has the chemical potential of X(H₂O)₁₂, less that of (H₂O)₁₂ at a twelfth of the liquid's concentration. One minimum so stands for the liquid's many arrangements. Bound waters may come off as it relaxes, which leaves more than 12 outer ones, and those further ones are subtracted at water's own chemical potential. The solute's conformation isn't searched again among the waters, so it may keep an inner hydrogen bond that they would really open. A free ligand, or an ion with only water's ligands, usually has the mean of two or three independent searches. Any CCSD(T) value with outer waters is ωB97M-V's, plus what CCSD(T) changes in the reaction without them, in which each proton is for this counted as H₃O⁺ less H₂O. There is none if a species has another form among the waters.", "free_energies": "All methods share the terms for nuclear motion: a rigid rotor with B3LYP-D4's unscaled harmonic vibrations, from differences of its forces, with Grimme's free-rotor entropy for modes under about 100 cm⁻¹. Small imaginary wavenumbers, which waters' nearly free turns often give, count as real. The terms include the spin's multiplicity and the symmetry number, which for a complex and its clusters is that of its donors on the nearest ideal polyhedron, halved if it's chiral and its ligand isn't. A linear complex has the whole molecule's, if that is larger. Other forms, conformers and orbital degeneracy aren't counted. Solutes are at 1 mol/L, and water is the pure liquid.", "energies": "Final energies are single points by PySCF, in the def2-TZVPD basis with density fitting, in SMD's continuum of water at 25 °C, with SMD18's radii for Br and I and at least 2 Å for each metal. Elements past Kr have def2's scalar-relativistic core potentials, and there is no other relativity, no spin–orbit coupling and no counterpoise correction. The second continuum is C-PCM, with 1.2 times the van der Waals radii (1.32 Å for H, and at least 2.4 Å for metals) and no surface tensions. The values in a vacuum are on the same structures. There most ions with two or more negative charges don't bind their last electrons, which only the basis holds in. Open shells are unrestricted. Several fillings of the centre's open shell were tried where its levels lie close.", "water": "With outer waters, a water molecule's chemical potential is the step from (H₂O)₁₂ to (H₂O)₁₃, by the means of about 16 searches of each. Without them, it's that of one molecule in the continuum, at 55.34 mol/L.", "properties": "Charges, spins and Wiberg's bond orders are of ωB97M-V's orbitals in SMD, in intrinsic atomic orbitals that are built on the free atoms' Hartree–Fock orbitals. The frontier levels are that calculation's too, where the lowest empty one is often a diffuse state, and the dipole is about the centre of mass.", "tests": "Of 464 species that were searched again with twice the starts, 13 came out over 14 kJ/mol lower with outer waters, which is 2.5 powers of ten in a constant, and 13 as much higher. The largest fall was 25 kJ/mol. Of 925 searches of outer waters on ions that had several, 1 ended over 25 kJ/mol above their middle one, or the lower of two. Such a stray is left out, but wouldn't be noticed in a complex with a ligand, which nearly always has only one. In 189 reactions with no outer waters, ωB97M-V/def2-QZVPPD was 2.9 kJ/mol from the main method on average (4.2% of their free energies' mean size). In 189 reactions with no outer waters, ωB97M-V by Psi4 was 0.9 kJ/mol from the main method on average (1.3% of their free energies' mean size).", "runs": "The runs below include those on rival forms, whose warnings needn't apply to the forms that are used."}, "results": [{"model": "with 12 outer waters", "equation": "[Co(H₂O)₆]²⁺ + C₃H₁₀N₂ ⇌ [Co(C₃H₁₀N₂)(H₂O)₄]²⁺ + 2 H₂O", "known_error": "Against 553 binding constants that were measured, or follow from measured constants, ωB97M-V's values with 12 outer waters were 2.5 powers of ten off on average (50% of their mean size), with a mean error of +1.8. The other methods' average misses were: PBE0-D3(BJ) 3.3, r²SCAN-D4 2.9, CCSD(T) 2.5 (on 131). Between like-charged cases that differ only in the ion or the ligand, the 2741 changes were off by 67% of their measured mean size, and 92% of the 1754 of a power of ten or more had the right sign. Within one oxidation state, the 2708 changes were off by 67% of their measured mean size, and 92% of the 1736 of a power of ten or more had the right sign. The check of ωB97M-V, whose marks were 2 powers of ten, 50% and 85%, was missed. For the 172 with a ligand that we class, like this one, as binding by two donors, the mean error was +2.3, with a standard deviation of 1.8. For the 78 with this case's charges, the mean error was +2.4, with a standard deviation of 1.8. For the 52 with this ion, the mean error was +2.8, with a standard deviation of 2.4. For the 2 with this ligand, the mean error was +3.4.", "scatter": "Independent searches of one solute's outer waters scatter by about 6 kJ/mol, which here is a standard deviation of about 1.3 in the value.", "log₁₀ K of binding": {"ωB97M-V": 9.1, "PBE0-D3(BJ)": 10.7, "r²SCAN-D4": 9.2}, "agreement": "The 3 methods agree in sign, and span 1.6, or 18% of ωB97M-V's value. They share the structures and the model of the water, whose errors aren't in that spread."}, {"model": "with no outer waters", "equation": "[Co(H₂O)₆]²⁺ + C₃H₁₀N₂ ⇌ [Co(C₃H₁₀N₂)(H₂O)₄]²⁺ + 2 H₂O", "known_error": "Against 553 binding constants that were measured, or follow from measured constants, ωB97M-V's values with no outer waters were 9.3 powers of ten off on average (185% of their mean size), with a mean error of +9.3. The other methods' average misses were: PBE0-D3(BJ) 10.0, r²SCAN-D4 10.1, LC-ωPBE-D3(BJ) 10.4, CCSD(T) 9.1 (on 188). Between like-charged cases that differ only in the ion or the ligand, the 2741 changes were off by 121% of their measured mean size, and 93% of the 1754 of a power of ten or more had the right sign. Within one oxidation state, the 2708 changes were off by 120% of their measured mean size, and 93% of the 1736 of a power of ten or more had the right sign. The check of ωB97M-V, whose marks were 2 powers of ten, 50% and 85%, was missed. For the 172 with a ligand that we class, like this one, as binding by two donors, the mean error was +9.8, with a standard deviation of 4.6. For the 78 with this case's charges, the mean error was +4.3, with a standard deviation of 3.5. For the 52 with this ion, the mean error was +7.8, with a standard deviation of 5.1. For the 2 with this ligand, the mean error was +6.6.", "log₁₀ K of binding": {"ωB97M-V": 11.0, "PBE0-D3(BJ)": 12.3, "r²SCAN-D4": 11.3, "LC-ωPBE-D3(BJ)": 13.6}, "agreement": "The 4 methods agree in sign, and span 2.6, or 24% of ωB97M-V's value. They share the structures and the model of the water, whose errors aren't in that spread.", "in_another_continuum": {"ωB97M-V in C-PCM": 12.8}}], "free_energy's_parts_kJ_per_mol": {"ωB97M-V energy in a vacuum": -137.8, "ωB97M-V SMD solvation": 73.1, "B3LYP-D4 nuclear motion, with spin and symmetry": 1.7, "total with no outer waters": -63.0, "ωB97M-V change to the model with outer waters": 11.2, "total with 12 outer waters": -51.8}, "species": [{"species": "[Co(H₂O)₆]²⁺", "spin": "quartet", "spins_tried": ["quartet"], "ωB97M-V_⟨S²⟩": 3.754, "coordination_number": 6, "shape": "octahedral", "bonds_to_the_centre": [{"donor": "H₂O", "B3LYP-D4_lengths_Å": [2.112, 2.113, 2.113, 2.126, 2.126, 2.126], "ωB97M-V_bond_orders": [0.16, 0.16, 0.16, 0.16, 0.16, 0.16]}], "ωB97M-V_charges_e": {"Co": 1.44, "H₂O, on average": 0.09}, "ωB97M-V_spin_on_the_centre": 2.8, "most_positive_proton": {"on": "O", "ωB97M-V_charge_e": 0.436, "B3LYP-D4_bond_length_Å": 0.971}, "ωB97M-V_levels_eV": {"highest filled": -10.672, "lowest empty": 0.311}, "ωB97M-V_dipole_D": 8.37, "ωB97M-V_SMD_solvation_energy_kJ_per_mol": -928.8, "B3LYP-D4_zero_point_energy_kJ_per_mol": 384.8, "B3LYP-D4_symmetric_stretch_of_the_bonds_to_the_centre_cm⁻¹": 346, "symmetry_number": 24, "searched": {"relaxations by the learned potential": 396, "constitutions ranked by DFT": 13, "forms that DFT began to relax": 12}, "other_forms": [{"form": "[Co(H₂O)₅]²⁺", "spin": "quartet", "shape": "trigonal bipyramidal", "donors": {"H₂O": 5}, "free_energy_above_it_with_no_outer_waters_kJ_per_mol": {"ωB97M-V": 27.5, "PBE0-D3(BJ)": 23.6, "r²SCAN-D4": 29.8, "LC-ωPBE-D3(BJ)": 21.7}}], "its_clusters_with_outer_waters": [{"hydrogen_bonds_given_to_the_outer_waters": 12, "hydrogen_bonds_taken_from_them": 6, "ωB97M-V_charge_on_them_e": 0.52, "B3LYP-D4_bonds_to_the_centre_Å": {"H₂O": [2.138, 2.142, 2.143, 2.153, 2.156, 2.156]}, "ωB97M-V_chemical_potential_less_that_with_no_outer_waters_kJ_per_mol": -12.3}, {"hydrogen_bonds_given_to_the_outer_waters": 12, "hydrogen_bonds_taken_from_them": 3, "ωB97M-V_charge_on_them_e": 0.63, "B3LYP-D4_bonds_to_the_centre_Å": {"H₂O": [2.072, 2.134, 2.137, 2.148, 2.15, 2.172]}, "ωB97M-V_chemical_potential_less_that_with_no_outer_waters_kJ_per_mol": -23.4}, {"hydrogen_bonds_given_to_the_outer_waters": 12, "hydrogen_bonds_taken_from_them": 4, "ωB97M-V_charge_on_them_e": 0.59, "B3LYP-D4_bonds_to_the_centre_Å": {"H₂O": [2.073, 2.13, 2.151, 2.156, 2.162, 2.167]}, "ωB97M-V_chemical_potential_less_that_with_no_outer_waters_kJ_per_mol": -14.9}]}, {"species": "C₃H₁₀N₂", "spin": "singlet", "most_positive_proton": {"on": "N", "ωB97M-V_charge_e": 0.289, "B3LYP-D4_bond_length_Å": 1.022}, "ωB97M-V_most_negative_donor's_charge_e": -0.72, "ωB97M-V_levels_eV": {"highest filled": -8.864, "lowest empty": 1.436}, "ωB97M-V_dipole_D": 2.44, "ωB97M-V_SMD_solvation_energy_kJ_per_mol": -39.0, "B3LYP-D4_zero_point_energy_kJ_per_mol": 362.8, "symmetry_number": 2, "searched": {"relaxations by the learned potential": 132, "constitutions ranked by DFT": 1, "forms that DFT began to relax": 5}, "its_clusters_with_outer_waters": [{"hydrogen_bonds_given_to_the_outer_waters": 0, "hydrogen_bonds_taken_from_them": 2, "ωB97M-V_charge_on_them_e": -0.26, "ωB97M-V_chemical_potential_less_that_with_no_outer_waters_kJ_per_mol": 13.5}, {"hydrogen_bonds_given_to_the_outer_waters": 0, "hydrogen_bonds_taken_from_them": 2, "ωB97M-V_charge_on_them_e": -0.23, "ωB97M-V_chemical_potential_less_that_with_no_outer_waters_kJ_per_mol": 12.5}, {"hydrogen_bonds_given_to_the_outer_waters": 1, "hydrogen_bonds_taken_from_them": 2, "ωB97M-V_charge_on_them_e": -0.23, "ωB97M-V_chemical_potential_less_that_with_no_outer_waters_kJ_per_mol": 10.0}]}, {"species": "[Co(C₃H₁₀N₂)(H₂O)₄]²⁺", "spin": "quartet", "spins_tried": ["quartet"], "ωB97M-V_⟨S²⟩": 3.755, "coordination_number": 6, "shape": "octahedral", "opposite_each_other": ["H₂O and H₂O", "H₂O and amine N of C₃H₁₀N₂", "H₂O and amine N of C₃H₁₀N₂"], "bonds_to_the_centre": [{"donor": "amine N of C₃H₁₀N₂", "B3LYP-D4_lengths_Å": [2.124, 2.128], "ωB97M-V_bond_orders": [0.23, 0.22]}, {"donor": "H₂O", "B3LYP-D4_lengths_Å": [2.158, 2.16, 2.167, 2.169], "ωB97M-V_bond_orders": [0.14, 0.14, 0.14, 0.14]}], "ωB97M-V_charges_e": {"Co": 1.39, "C₃H₁₀N₂": 0.27, "H₂O, on average": 0.08}, "ωB97M-V_spin_on_the_centre": 2.78, "most_positive_proton": {"on": "O", "ωB97M-V_charge_e": 0.433, "B3LYP-D4_bond_length_Å": 0.971}, "ωB97M-V_levels_eV": {"highest filled": -9.319, "lowest empty": 0.49}, "ωB97M-V_dipole_D": 5.32, "ωB97M-V_SMD_solvation_energy_kJ_per_mol": -833.2, "B3LYP-D4_zero_point_energy_kJ_per_mol": 635.1, "symmetry_number": 2, "searched": {"relaxations by the learned potential": 176, "constitutions ranked by DFT": 12, "forms that DFT began to relax": 9}, "other_forms": [{"form": "[Co(C₃H₁₀N₂)(H₂O)₃]²⁺", "spin": "quartet", "shape": "trigonal bipyramidal", "donors": {"amine N of C₃H₁₀N₂": 2, "H₂O": 3}, "free_energy_above_it_with_no_outer_waters_kJ_per_mol": {"ωB97M-V": 13.0, "PBE0-D3(BJ)": 7.5, "r²SCAN-D4": 11.4, "LC-ωPBE-D3(BJ)": 5.7}}], "B3LYP-D4_harmonic_wavenumbers_cm⁻¹": "68 80 90 93 112 116 127 134 144 155 163 172 186 203 220 238 243 293 317 327 347 367 375 383 390 403 410 465 524 542 553 581 591 628 813 892 912 955 1016 1073 1074 1090 1132 1149 1248 1294 1320 1336 1377 1419 1425 1430 1475 1482 1579 1579 1581 1586 1589 1595 3024 3037 3039 3088 3094 3098 3464 3465 3529 3532 3752 3753 3754 3758 3830 3830 3830 3835", "B3LYP-D4_atoms_Å": "Co 0.000 0.000 0.000; N -0.372 0.484 -2.038; C -1.694 1.059 -2.377; C -2.852 0.160 -1.951; C -3.080 0.051 -0.447; N -1.995 -0.686 0.240; H -0.229 -0.368 -2.589; H 0.360 1.129 -2.347; H -1.756 1.241 -3.463; H -1.775 2.036 -1.877; H -3.772 0.566 -2.400; H -2.718 -0.849 -2.383; H -3.138 1.057 -0.003; H -4.047 -0.444 -0.259; H -2.012 -1.665 -0.062; H -2.194 -0.716 1.244; O 2.073 0.636 -0.073; O 0.693 -1.980 -0.543; O -0.375 2.053 0.549; O 0.426 -0.448 2.069; H 0.301 -1.374 2.335; H 2.703 -0.054 -0.335; H -0.158 2.277 1.468; H 1.095 -2.496 0.174; H 2.256 1.386 -0.663; H 0.047 -2.575 -0.958; H 1.322 -0.216 2.360; H -1.280 2.373 0.411", "its_clusters_with_outer_waters": [{"hydrogen_bonds_given_to_the_outer_waters": 9, "hydrogen_bonds_taken_from_them": 3, "ωB97M-V_charge_on_them_e": 0.41, "B3LYP-D4_bonds_to_the_centre_Å": {"amine N of C₃H₁₀N₂": [2.131, 2.132], "H₂O": [2.128, 2.184, 2.191, 2.215]}, "ωB97M-V_chemical_potential_less_that_with_no_outer_waters_kJ_per_mol": -11.7}], "the_first_cluster's_B3LYP-D4_atoms_Å": "Co 0.000 0.000 0.000; N -0.292 0.265 -2.095; C -1.488 1.040 -2.496; C -2.786 0.452 -1.946; C -3.003 0.606 -0.443; N -2.087 -0.237 0.358; H -0.352 -0.666 -2.517; H 0.540 0.694 -2.506; H -1.552 1.084 -3.597; H -1.363 2.072 -2.136; H -3.621 0.961 -2.454; H -2.860 -0.614 -2.226; H -2.841 1.653 -0.147; H -4.050 0.358 -0.201; H -2.312 -1.221 0.192; H -2.275 -0.082 1.350; O 2.156 0.217 -0.323; O 0.170 -2.191 -0.276; O -0.066 2.083 0.428; O 0.356 -0.465 2.104; H 0.117 -1.410 2.253; H 2.762 -0.387 0.174; H 0.816 2.470 0.628; H -0.316 -2.638 0.454; H 2.422 0.109 -1.274; H -0.192 -2.513 -1.141; H 1.278 -0.341 2.458; H -0.687 2.382 1.141; O 2.323 -2.847 -3.134; H 2.553 -3.167 -2.227; H 2.824 -3.400 -3.752; O 2.616 -3.395 -0.463; H 2.558 -4.314 -0.160; H 1.719 -3.002 -0.307; O 2.805 -0.142 -2.924; H 2.693 -1.112 -3.074; H 3.737 0.039 -3.117; O -1.594 0.500 3.756; H -0.805 0.200 3.236; H -1.285 0.600 4.669; O 3.950 -1.443 0.914; H 4.799 -1.222 0.463; H 3.595 -2.252 0.478; O -0.807 -2.966 2.143; H -0.513 -3.752 2.627; H -1.650 -2.670 2.574; O -0.416 -2.825 -2.837; H 0.533 -2.938 -3.086; H -0.853 -3.655 -3.078; O 2.606 2.724 0.681; H 2.954 2.638 1.582; H 2.614 1.807 0.314; O 2.852 -0.179 3.062; H 3.136 0.747 3.017; H 3.348 -0.635 2.340; O 6.311 -0.724 -0.322; H 6.280 0.204 -0.607; H 6.489 -1.220 -1.137; O -1.877 2.819 2.318; H -1.832 2.052 2.939; H -1.623 3.591 2.846; O -3.012 -1.843 3.270; H -2.592 -0.993 3.544; H -3.337 -2.243 4.091"}], "run_times": ["a search by a learned potential (OrbMol-v2, with a cheap continuum), with single points by B3LYP-D4 in C-PCM water in PySCF, 4 runs (3 to 22 atoms): 18 to 286 s each on 8 vCPUs (AMD EPYC).", "relaxation of the likeliest forms by B3LYP-D4 in C-PCM water, in PySCF, 2 runs (22 atoms): 819 to 1,046 s each on 8 vCPUs (AMD EPYC, Intel Xeon).", "a search by a learned potential (OrbMol-v2, with a cheap continuum), with single points and forces by B3LYP-D4 in C-PCM water in PySCF, 2 runs (22 to 31 atoms): 264 to 930 s each on 8 vCPUs (AMD EPYC, Intel Xeon).", "relaxation of the likeliest forms by B3LYP-D4 in C-PCM water, in PySCF, 2 runs (3 to 15 atoms): 17 to 188 s each on 4 vCPUs (AMD EPYC).", "vibrations by B3LYP-D4 in C-PCM water, in PySCF, 2 runs (3 to 15 atoms): 5 to 231 s each on 4 vCPUs (AMD EPYC).", "def2-TZVPD single points in PySCF, in four functionals in SMD water, and in ωB97M-V also in C-PCM and a vacuum, 12 runs (3 to 28 atoms): 11 to 1,311 s each on 4 vCPUs (AMD EPYC, Intel Xeon).", "vibrations by B3LYP-D4 in C-PCM water, in PySCF, 4 runs (16 to 28 atoms): 251 to 1,323 s each on 16 vCPUs (AMD EPYC, Intel Xeon).", "a search of outer waters by a learned potential (OrbMol-v2, with a cheap continuum), 7 runs (51 to 64 atoms): 808 to 1,293 s each on 32 vCPUs (AMD EPYC).", "relaxation with outer waters by B3LYP-D4 in C-PCM water, in PySCF, 6 runs (51 to 55 atoms): 582 to 1,806 s each on 16 vCPUs (AMD EPYC, Intel Xeon).", "vibrations with outer waters by B3LYP-D4 in C-PCM water, in PySCF, 17 runs (51 to 64 atoms): 1,474 to 3,647 s each on 32 vCPUs (AMD EPYC, Intel Xeon).", "def2-TZVPD single points in PySCF, in three functionals in SMD water, 6 runs (51 to 55 atoms): 637 to 1,709 s each on 16 vCPUs (AMD EPYC, Intel Xeon).", "relaxation of the likeliest forms by B3LYP-D4 in C-PCM water, in PySCF (31 atoms): 1,849 s on 16 vCPUs (Intel Xeon).", "relaxation with outer waters by B3LYP-D4 in C-PCM water, in PySCF (64 atoms): 1,530 s on 32 vCPUs (AMD EPYC).", "def2-TZVPD single points in PySCF, in three functionals in SMD water (64 atoms): 1,294 s on 32 vCPUs (AMD EPYC)."]}